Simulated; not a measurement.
{"formula": "MnNiIr2", "space_group": "P4/mmm", "property": "magnetic moments under pressure", "method": {"name": "r²SCAN, from cells of slightly less and more volume with the shape and atoms relaxed, at 0 K", "program": "dft", "known_error": "In our tests of r²SCAN on three strongly magnetic metals, the net moment's fall with pressure was within 12% of the measured one in two of them, but three times too small in YFe₂, and in 29 crystals whose d ln m/d ln V was 1 or more, another meta-GGA found no magnetic order in half, and typically differed by a factor of two in the rest."}, "notes": ["The values leave out spin–orbit coupling.", "The remaining notes are on the crystal's structure and ground state.", "r²SCAN can give a metal moments that are too large, or that the real one lacks, and can choose the wrong order."], "structure": {"cell": {"a": 3.799, "c": 3.589}, "sites": [["Mn", "1a", 0, 0, 0], ["Ni", "1c", 0.5, 0.5, 0], ["Ir", "2e", 0, 0.5, 0.5]], "relaxed_in": "r²SCAN", "starting_structure": "a calculated one from the Alexandria database"}, "values": {"log_moment_slope_with_log_volume": 0.99, "hydrostatic_bulk_modulus_GPa": 262}, "ground_state": {"method": "r²SCAN", "program": "dft", "energy_above_hull_meV_per_atom": 40, "magnetic_order": "ferromagnetic"}, "notes_on_the_results": {"notes": ["With 2% less and more volume (steps of 0.02 in ln V), and the shape and atoms relaxed, in the same magnetic order, the pressure changes by +5.52 and −4.98 GPa, which is a bulk modulus of 262 GPa. Each 1% of volume changes a by 0.29% and c by 0.42%.", "The integral of the spin density's size, which is 1.03 μB per atom, changes by −1.97% when squeezed and by +2.00% when stretched, so d ln m/d ln V is 0.99. The net moment changes by −0.023 and +0.023 μB per formula unit."]}, "run_times": {"this_property": ["r²SCAN relaxation in a fixed cell, 5 runs (4 atoms, 4,056 k-points, spin-polarised, 1 step): 9 to 14 s each on 16 vCPUs (AMD EPYC), summing to 56 s."]}}